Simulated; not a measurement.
{"formula": "Ba2BiRuO6", "space_group": "Fm-3m", "property": "electric field gradients and quadrupole couplings", "method": {"name": "r²SCAN", "program": "dft", "known_error": "In our tests on 74 crystals, none a known magnet or with a U, 83 quadrupole couplings lay typically 10% from the measured ones, but small ones can be far off, and in four salts with nearly degenerate d orbitals Fe's Mössbauer splittings were mostly 1.6 to 3 times too large."}, "notes": ["The gradients are for atoms at rest. Vzz is the tensor's principal value of largest size. A coupling is the size of eQVzz/h, for the isotope's tabulated quadrupole moment Q (Stone, IAEA, INDC(NDS)-0833, 2021).", "Spin–orbit coupling is left out, which can move the gradients at and beside Bi. In our tests it moved some heavy elements' by next to nothing, and Bi's in Bi₂Se₃ by over half.", "The gradients are those of the magnetic state, whose order, uneven filling of the orbitals or slight distortion can give a site a gradient or an asymmetry that the structure's symmetry forbids. Where it makes a site's atoms differ, the largest is given. An NQR line leaves out the hyperfine field of that order, which would split it.", "The remaining notes are on the crystal's structure and ground state.", "With spin–orbit coupling a gap in r²SCAN is usually too narrow, so it needn't be nearer the real one than the gap without.", "The magnetic orders were compared without spin–orbit coupling, which is strong on Ru, and can change which is lowest.", "r²SCAN can choose the wrong magnetic order, or give one to a crystal that really has none."], "caution": "The crystal's structure or ground state is in some doubt; see the notes after the results.", "values": {"sites": {"Ba": {"Vzz_1e21_V_per_m2": 0.13, "asymmetry": 0.0, "isotope": "137Ba", "quadrupole_coupling_size_MHz": 0.744, "highest_NQR_line_MHz": 0.372}, "Bi": {"Vzz_1e21_V_per_m2": 0.0}, "Ru": {"Vzz_1e21_V_per_m2": -0.033, "asymmetry": 0.0, "isotope": "101Ru", "quadrupole_coupling_size_MHz": 0.363, "highest_NQR_line_MHz": 0.109}, "O": {"Vzz_1e21_V_per_m2": 7.87, "asymmetry": 0.0, "Vzz_axis": "along ⟨100⟩ (towards a neighbouring Ru)", "isotope": "17O", "quadrupole_coupling_size_MHz": 4.87, "highest_NQR_line_MHz": 1.46}}}, "structure": {"cell": {"a": 8.487}, "sites": [["Ba", "8c", 0.25, 0.25, 0.25], ["Bi", "4a", 0, 0, 0], ["Ru", "4b", 0.5, 0.5, 0.5], ["O", "24e", 0.2691, 0, 0]], "relaxed_in": "r²SCAN", "starting_structure": "a calculated one from the Alexandria database"}, "ground_state": {"method": "r²SCAN", "program": "dft", "energy_above_hull_meV_per_atom": 0, "magnetic_order": "antiferromagnetic"}, "notes_on_the_results": {"notes": ["Among the atoms of O, Vzz lies along 3 different directions.", "By Löwdin's projections, O's p orbital along the axis of Vzz holds 1.51 electrons, and the two across it 1.73 each on average. These counts move charge from anions to cations, so they compare only between sites with like neighbours, and to about 0.03 electron. In our tests such counts followed large changes of a gradient, but not always those of about 10%.", "The remaining notes are on the crystal's structure and ground state.", "Without a U, the gap in r²SCAN of a compound with moments on an open d shell can be several times too narrow."]}, "run_times": {"this_property": ["r²SCAN single point with electric field gradients (20 atoms, 108 k-points, spin-polarised): 39 s on 4 vCPUs (AMD EPYC).", "r²SCAN single point (20 atoms, 108 k-points, spin-polarised): 49 s on 4 vCPUs (AMD EPYC).", "Together these used 5.9 vCPU-minutes."]}}